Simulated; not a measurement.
{"formula": "TaNbRu", "space_group": "P3m1", "property": "optical response and colour of a metal", "method": {"name": "r²SCAN", "program": "dft", "known_error": "In our tests on 21 metals, its reflectance near 633 nm missed the measured one by 4 percentage points in the median, but by 19 to 28 in copper, TiN and AuAl₂, and in an earlier test by 38 in VN."}, "notes": ["The spectrum is that of independent particles, without local fields or spin–orbit coupling. The free electrons' damping isn't calculated, but taken as 0.1 eV. The transitions between bands are smeared by 0.1 eV, and their lifetimes, which would smooth peaks and dips, are left out.", "A reflectance is a flat surface's at normal incidence, and the colour is that of its mirror reflection in daylight. They and ε are means over polarisations. The film is free-standing and has that mean ε, and the sunlight is AM1.5G. The sphere is far smaller than the wavelength, and a value for a range is a mean over photon energy.", "The lowest plasmon is taken as the first energy at which ε₁ rises through zero with an ε₂ under 2, or under 5 if that zero is sharp. The strongest peak of energy loss can lie far higher. Over 8 eV ε₁ often grazes zero, so the plasmon can be many eV wide, and another zero could have counted. Its energy hasn't been tested against measurement."], "values": {"unscreened_plasma_energy_of_free_electrons_eV": 4.83, "least_unscreened_plasma_energy_over_polarisations_eV": 4.7, "polarisation_of_plasmon_and_onset": "none, as they are those of the mean ε", "lowest_plasmon_eV": 15.6, "interband_onset_eV": null, "reflectance_percent": {"450 nm": 63, "550 nm": 65, "633 nm": 66, "650 nm": 66}, "permittivity_at_633_nm": {"ε1": 2.1, "ε2": 47}, "interband_ε2": {"0.5 eV": 28, "0.75 eV": 31, "1 eV": 35, "1.25 eV": 41, "1.5 eV": 51, "2 eV": 45, "3 eV": 24, "5 eV": 16}, "colour_CIELAB": {"L*": 85, "a*": 0, "b*": 2, "C*": 2}, "sunlight_absorbed_by_an_opaque_piece_percent": 36, "daylight_through_a_10_nm_film_percent": 9, "width_of_hyperbolic_range_eV": 0.0, "absorption_of_a_small_sphere_in_water_um2_per_um3": {"400 to 700 nm": 8.1, "700 to 1350 nm": 2.3}, "mean_interband_ε2_from_800_to_2500_nm": 37}, "structure": {"cell": {"a": 4.511, "c": 5.547}, "sites": [["Ta", "1a", 0, 0, 0], ["Ta", "1b", "1/3", "2/3", 0.3287], ["Nb", "1a", 0, 0, 0.4997], ["Nb", "1c", "2/3", "1/3", 0.6648], ["Ru", "1b", "1/3", "2/3", 0.8386], ["Ru", "1c", "2/3", "1/3", 0.16]], "relaxed_in": "r²SCAN", "starting_structure": "a calculated one from the Open Quantum Materials Database"}, "ground_state": {"method": "r²SCAN", "program": "dft", "energy_above_hull_meV_per_atom": 0, "magnetic_order": "none"}, "notes_on_the_results": {"notes": ["The free electrons' plasma energy is 4.83 eV (4.7 across c and 5.1 along c). The mean ε₁ first rises through zero at 0.66 eV, but with an ε₂ of 38 that is too damped to count as a plasmon. The lowest zero that is sharp, or has little loss, is the plasmon at 15.60 eV.", "Up to 8 eV, the mean ε₂ of the transitions between bands has a local peak of 51 at 1.6 eV. It is already over 1 at 0.3 eV, the lowest energy that is looked at, so no onset is given. A clear window, in which it stays under 1 just above the plasmon, is looked for only where the plasmon lies under 5 eV.", "At 633 nm, by axis, ε is 7.7 + 49i across c and −9.0 + 43i along c. Depending on the polarisation, it reflects 65% across c and 69% along c, a contrast of 4 points.", "The absorption of a small sphere of it in water has no strong, clear peak between 0.5 and 5 eV, but rises to 34 μm² per μm³ by 5 eV. The sphere's plasmon needs ε₁ near −3.5 and a small ε₂.", "From 1.78 eV to 2.21 eV, ε₁ is negative for one polarisation and positive for another. But to count as hyperbolic it has to be larger in size than ε₂ in both, and no such range is 0.05 eV wide. Within that stretch it comes nearest at 1.92 eV, where ε is 9.3 + 49i across c and −8.9 + 46i along c."]}, "run_times": {"this_property": ["r²SCAN single point with independent-particle optics (6 atoms, 800 k-points, 103 bands, k·p interpolation between the k-points): 75 s on 4 vCPUs (AMD EPYC)."]}}